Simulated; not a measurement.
{"material": "amorphous SiO₂/largely crystalline HfO₂ with an oxide layer of 75% Sr and 25% Ge", "family": "dipole layers between amorphous silica and largely crystalline hafnia", "design": {"dopant": "Ge", "codopant": "Sr", "share": 75}, "added_cations_1e14_per_cm2": {"Ge": 1.81, "Sr": 5.44}, "method": "Learned potentials made this structure. NEP89 quenched the two films, and PET-MAD relaxed them, and then, with every mass set to 25 u, melted the middle of the stack at 5000 K, held it at 3200 K for 4.5 ps, cooled it to 1400 K in 9 ps and then to 100 K, and relaxed it. r²SCAN at 500 eV (PAW, Γ point, dipole correction) then relaxed it for up to 12 steps, towards 0.12 eV/Å. Atoms tagged 0 stayed where the potentials put them, and those tagged 2 moved as one body. The undoped stacks' and crystalline oxides' values were calculated beforehand in the DFT code, with the same PAW files. A threshold shift is the vacuum step of a blank, which is the same stack with a layer of HfO₂, less this stack's.", "check_against_measurements": "This method missed its check: for six elements, differences between mean shifts were 0.32 V off, where 0.25 was allowed and predicting no change gives 0.44. That supports a large change's direction, and not its size. The other quantities are unchecked. No measured shift was compared for Ge. Measured with Sr alone, in other stacks: the most negative of five caps of unknown dose (Kirsch et al., Applied Physics Letters, 2008), whose shifts were 0.25 to 0.6 V in size (Sivasubramani et al., VLSI Symposium 2007).", "limits": "There is no silicon channel, gate metal or fixed charge, and the layer was put at the interface by hand. The potentials have no explicit long-range electrostatics. PET-MAD's energies favour large dipoles more than r²SCAN's do, so it probably exaggerates differences between layers. The slab's free faces can set its gap. The melt's height is fixed by an assumed volume for each oxide, which the added thickness mostly repeats.", "note": "This is one small glass. Its step scatters from glass to glass by 0.6 to 1.2 V, depending on the layer, so only the mean of many is a prediction. A state's shares are as the DFT code divides it among the atoms, and another division would give other shares.", "zero_of_the_shifts": "The blank only adds HfO₂ to HfO₂, which should shift nothing, yet its vacuum step lies 0.26 ± 0.05 V from that of the stack with no layer, for an unknown cause. So the zero of these shifts is unsure by about that much, and those from the blank were mostly more negative than the measured ones.", "threshold_shift_of_all_cells_V": {"mean": -0.923, "standard_error": 0.083, "cells": 128, "mean_from_the_stack_with_no_layer": -0.659}, "r2SCAN": {"vacuum_step_hafnia_less_silica_eV": -1.018, "slab_gap_eV": 3.995, "highest_filled_state_shares": {"Si": 0.05, "O": 0.94, "Hf": 0.0, "Ge": 0.0, "Sr": 0.01}, "lowest_empty_state_shares": {"Si": 0.0, "O": 0.4, "Hf": 0.59, "Ge": 0.0, "Sr": 0.0}, "threshold_shift_V": -0.223, "largest_force_left_eV_per_angstrom": 0.084, "dopants": {"Ge": {"effective_coordination_number": 4.04, "oxygen_bond_angstrom": 1.769, "share_of_its_oxygens_on_Si": 0.29, "share_of_its_oxygens_on_Hf": 0.57}, "Sr": {"effective_coordination_number": 5.1, "oxygen_bond_angstrom": 2.547, "share_of_its_oxygens_on_Si": 0.5, "share_of_its_oxygens_on_Hf": 0.55}}, "Si_O_Si_bridges": 43, "oxygens_on_one_Si": 10, "O_O_bonds": 0}, "structure_from_the_learned_potentials": {"cell_angstrom": [10.5, 10.5, 29.0], "elements": "Si Si O O O O Si Si O Si Si Si O O Si O O O O O Si Si Si O Si Si O O Si Si O Si O O O O O Si Si O O O O O O O O O O O Si O Si O O O Si O O O Si O O O O O O O O Si Si O O O O O Hf Hf Hf O O O Hf O O O O O Hf O Hf O Hf O O O O Hf O O Hf O Hf Hf Hf O O Hf Hf O Hf O O O O O Hf O O O O O Hf Hf Hf O Hf O Hf O O O O O O Hf O O O O O Hf O Hf Ge O Ge Sr O Sr Sr O Sr O O O O O O Sr Sr O", "tags": "111011101000100000101010100111110001000011100110010010100101111001100101112111111212122221212121122212221112112222121112212121122211112222221121111111111111111111", "positions_angstrom": [[0.172, 0.5, 10.912], [8.073, 1.073, 9.155], [2.033, 5.783, 9.645], [2.651, 1.291, 7.208], [4.4, 10.038, 13.764], [7.958, 9.144, 12.54], [4.095, 8.983, 12.557], [8.625, 1.405, 6.098], [7.2, 6.573, 12.453], [2.862, 2.906, 7.138], [1.826, 6.92, 8.491], [10.411, 3.842, 6.048], [0.481, 4.447, 12.487], [6.499, 3.457, 7.372], [7.624, 4.631, 7.416], [4.256, 3.054, 6.217], [7.015, 5.874, 6.592], [8.949, 10.359, 5.676], [5.509, 8.508, 11.877], [7.37, 8.236, 5.55], [9.538, 9.295, 13.085], [3.783, 0.12, 7.245], [2.427, 4.203, 9.911], [3.461, 9.398, 6.214], [7.033, 8.041, 11.757], [7.291, 8.768, 8.756], [8.755, 1.414, 7.741], [7.289, 4.177, 13.778], [7.603, 4.088, 15.385], [7.714, 3.822, 10.18], [0.049, 9.666, 11.827], [3.698, 4.144, 12.904], [2.096, 7.242, 5.345], [6.136, 8.044, 7.866], [7.091, 1.838, 5.612], [3.918, 2.766, 13.669], [9.135, 4.276, 6.961], [0.604, 6.722, 5.832], [6.324, 7.329, 6.402], [3.176, 3.6, 8.597], [0.364, 1.784, 11.903], [10.076, 7.915, 13.666], [7.241, 2.342, 9.694], [7.843, 4.937, 8.979], [9.776, 2.42, 5.466], [7.468, 8.018, 10.182], [1.719, 8.295, 9.378], [1.421, 3.504, 6.631], [3.222, 7.095, 7.668], [9.105, 3.58, 10.907], [3.409, 7.758, 6.19], [8.639, 8.682, 7.797], [6.558, 5.09, 12.648], [4.869, 7.239, 5.681], [3.233, 9.571, 11.272], [10.0, 7.893, 5.567], [8.78, 8.806, 6.148], [1.43, 0.307, 9.903], [7.026, 10.352, 9.004], [6.612, 4.333, 11.228], [0.118, 3.369, 11.431], [4.998, 5.145, 13.068], [1.04, 3.415, 10.06], [5.224, 0.85, 7.021], [3.758, 9.966, 8.706], [3.279, 4.149, 11.307], [2.611, 5.008, 13.808], [0.204, 5.249, 5.212], [0.657, 6.54, 7.449], [2.575, 9.65, 9.804], [5.748, 2.313, 6.5], [9.277, 0.666, 10.134], [3.51, 7.842, 18.012], [5.962, 4.183, 18.221], [7.887, 2.519, 23.783], [8.936, 9.238, 19.268], [7.266, 5.9, 18.224], [4.671, 4.261, 19.754], [4.869, 7.84, 19.635], [8.57, 4.184, 18.061], [6.164, 9.554, 20.078], [2.637, 6.024, 23.777], [10.15, 7.682, 19.687], [10.328, 2.522, 23.726], [0.816, 0.794, 18.131], [7.889, 6.018, 23.778], [2.63, 9.523, 23.78], [10.282, 7.775, 21.769], [9.033, 7.771, 23.356], [0.935, 7.772, 18.128], [6.446, 9.519, 22.256], [0.892, 2.638, 19.994], [9.034, 0.768, 23.358], [0.957, 5.972, 20.099], [7.56, 4.266, 21.966], [8.559, 0.875, 18.083], [9.01, 6.642, 17.194], [3.78, 0.77, 23.356], [5.033, 0.769, 21.771], [7.562, 0.767, 21.97], [2.153, 2.472, 18.371], [5.033, 7.768, 21.769], [3.781, 7.772, 23.353], [3.783, 4.271, 23.357], [9.968, 0.71, 19.584], [6.317, 7.739, 18.145], [3.349, 0.908, 17.985], [1.197, 6.024, 22.25], [7.278, 9.694, 18.127], [6.163, 5.983, 20.078], [6.447, 6.018, 22.255], [7.561, 7.77, 21.968], [5.033, 4.27, 21.773], [10.284, 0.77, 21.77], [0.859, 9.533, 20.091], [10.33, 6.023, 23.723], [2.334, 6.151, 18.349], [6.855, 5.331, 16.131], [6.161, 2.488, 20.117], [2.311, 7.774, 21.962], [2.312, 0.774, 21.964], [3.2, 4.222, 18.287], [6.446, 2.516, 22.256], [7.369, 2.488, 18.42], [1.194, 9.524, 22.25], [8.862, 2.523, 19.913], [4.722, 0.776, 19.655], [10.325, 9.524, 23.725], [1.197, 2.522, 22.253], [2.636, 2.523, 23.782], [9.216, 4.064, 15.529], [7.568, 9.383, 16.263], [8.846, 6.086, 19.738], [3.091, 5.805, 16.345], [5.072, 9.519, 23.723], [9.034, 4.268, 23.353], [5.078, 2.519, 23.73], [5.079, 6.023, 23.729], [7.882, 9.52, 23.788], [2.312, 4.272, 21.966], [3.667, 6.113, 19.861], [9.934, 4.285, 19.706], [10.283, 4.268, 21.768], [2.183, 9.603, 18.206], [1.972, 4.763, 15.425], [2.096, 9.554, 16.212], [9.859, 5.175, 16.711], [3.904, 8.038, 15.517], [0.582, 4.609, 17.939], [7.121, 0.439, 14.586], [4.734, 3.801, 16.102], [3.582, 2.466, 19.943], [2.352, 0.97, 14.416], [2.121, 3.101, 16.051], [3.244, 7.784, 13.189], [3.636, 9.56, 19.772], [0.591, 5.835, 15.568], [9.499, 10.44, 14.205], [7.005, 2.686, 16.017], [1.202, 6.689, 12.433], [10.058, 8.606, 15.967], [6.02, 0.842, 18.074]]}, "structure_after_r2SCAN": {"cell_angstrom": [10.5, 10.5, 29.0], "elements": "Si Si O O O O Si Si O Si Si Si O O Si O O O O O Si Si Si O Si Si O O Si Si O Si O O O O O Si Si O O O O O O O O O O O Si O Si O O O Si O O O Si O O O O O O O O Si Si O O O O O Hf Hf Hf O O O Hf O O O O O Hf O Hf O Hf O O O O Hf O O Hf O Hf Hf Hf O O Hf Hf O Hf O O O O O Hf O O O O O Hf Hf Hf O Hf O Hf O O O O O O Hf O O O O O Hf O Hf Ge O Ge Sr O Sr Sr O Sr O O O O O O Sr Sr O", "tags": "111011101000100000101010100111110001000011100110010010100101111001100101112111111212122221212121122212221112112222121112212121122211112222221121111111111111111111", "positions_angstrom": [[0.158, 0.542, 10.869], [8.049, 1.089, 9.146], [2.031, 5.793, 9.636], [2.651, 1.291, 7.208], [4.447, 10.112, 13.623], [7.854, 9.226, 12.422], [4.062, 9.033, 12.464], [8.625, 1.405, 6.098], [7.152, 6.624, 12.414], [2.862, 2.906, 7.138], [1.826, 6.92, 8.491], [10.411, 3.842, 6.048], [0.426, 4.517, 12.401], [6.499, 3.457, 7.372], [7.624, 4.631, 7.416], [4.256, 3.054, 6.217], [7.015, 5.874, 6.592], [8.949, 10.359, 5.676], [5.43, 8.504, 11.724], [7.37, 8.236, 5.55], [9.415, 9.421, 12.992], [3.783, 0.12, 7.245], [2.381, 4.209, 9.875], [3.461, 9.398, 6.214], [6.968, 8.071, 11.689], [7.291, 8.768, 8.756], [8.755, 1.414, 7.741], [7.235, 4.177, 13.613], [7.56, 4.227, 15.214], [7.672, 3.817, 10.156], [0.002, 9.701, 11.768], [3.693, 4.16, 12.805], [2.096, 7.242, 5.345], [6.136, 8.044, 7.866], [7.091, 1.838, 5.612], [3.982, 2.806, 13.595], [9.135, 4.276, 6.961], [0.604, 6.722, 5.832], [6.324, 7.329, 6.402], [3.176, 3.6, 8.597], [0.401, 1.83, 11.846], [9.927, 8.081, 13.678], [7.185, 2.344, 9.667], [7.843, 4.937, 8.979], [9.776, 2.42, 5.466], [7.483, 7.982, 10.147], [1.697, 8.314, 9.34], [1.421, 3.504, 6.631], [3.222, 7.095, 7.668], [9.032, 3.532, 10.924], [3.409, 7.758, 6.19], [8.639, 8.682, 7.797], [6.501, 5.143, 12.54], [4.869, 7.239, 5.681], [3.161, 9.662, 11.24], [10.0, 7.893, 5.567], [8.78, 8.806, 6.148], [1.38, 0.329, 9.822], [7.026, 10.352, 9.004], [6.532, 4.385, 11.127], [0.078, 3.407, 11.377], [4.949, 5.213, 12.971], [0.965, 3.459, 9.983], [5.224, 0.85, 7.021], [3.758, 9.966, 8.706], [3.262, 4.083, 11.233], [2.586, 5.008, 13.665], [0.204, 5.249, 5.212], [0.657, 6.54, 7.449], [2.532, 9.676, 9.761], [5.748, 2.313, 6.5], [9.24, 0.723, 10.145], [3.416, 8.045, 17.792], [5.856, 4.417, 17.965], [7.783, 2.741, 23.511], [8.867, 9.418, 18.893], [7.181, 6.118, 17.962], [4.569, 4.465, 19.494], [4.788, 8.04, 19.378], [8.458, 4.41, 17.831], [6.085, 9.766, 19.805], [2.533, 6.245, 23.504], [10.06, 7.899, 19.422], [10.225, 2.743, 23.454], [0.719, 0.986, 17.845], [7.785, 6.239, 23.506], [2.526, 9.744, 23.508], [10.179, 7.996, 21.497], [8.93, 7.992, 23.084], [0.847, 7.983, 17.864], [6.343, 9.74, 21.983], [0.783, 2.854, 19.702], [8.93, 0.99, 23.086], [0.86, 6.188, 19.837], [7.456, 4.487, 21.694], [8.46, 1.079, 17.823], [8.917, 6.888, 16.896], [3.677, 0.992, 23.084], [4.929, 0.99, 21.499], [7.458, 0.988, 21.698], [2.072, 2.657, 18.108], [4.93, 7.99, 21.497], [3.677, 7.993, 23.081], [3.679, 4.492, 23.085], [9.879, 0.933, 19.301], [6.201, 7.946, 17.856], [3.268, 1.099, 17.725], [1.093, 6.245, 21.978], [7.15, 9.921, 17.853], [6.078, 6.212, 19.811], [6.343, 6.239, 21.982], [7.457, 7.992, 21.696], [4.929, 4.491, 21.501], [10.18, 0.992, 21.498], [0.76, 9.754, 19.826], [10.226, 6.244, 23.451], [2.238, 6.359, 18.136], [6.793, 5.506, 15.865], [6.056, 2.708, 19.853], [2.207, 7.996, 21.689], [2.208, 0.995, 21.692], [3.079, 4.432, 18.075], [6.342, 2.738, 21.984], [7.28, 2.702, 18.157], [1.09, 9.745, 21.978], [8.772, 2.731, 19.649], [4.632, 0.994, 19.393], [10.221, 9.745, 23.453], [1.094, 2.744, 21.98], [2.532, 2.744, 23.509], [9.17, 4.244, 15.333], [7.351, 9.629, 15.981], [8.754, 6.319, 19.458], [3.008, 5.993, 16.142], [4.968, 9.74, 23.451], [8.93, 4.489, 23.081], [4.974, 2.74, 23.457], [4.976, 6.244, 23.457], [7.778, 9.741, 23.516], [2.208, 4.494, 21.694], [3.58, 6.326, 19.634], [9.832, 4.5, 19.424], [10.18, 4.49, 21.495], [2.113, 9.799, 17.973], [1.91, 4.903, 15.268], [2.058, 9.743, 15.98], [9.803, 5.469, 16.399], [3.984, 8.215, 15.405], [0.479, 4.898, 17.65], [6.933, 0.667, 14.269], [4.677, 3.987, 15.866], [3.482, 2.661, 19.689], [2.327, 1.057, 14.273], [2.042, 3.249, 15.899], [3.204, 7.864, 13.135], [3.552, 9.772, 19.534], [0.544, 5.998, 15.213], [9.34, 10.654, 14.007], [6.959, 2.859, 15.892], [1.074, 6.78, 12.555], [9.908, 9.016, 15.883], [5.911, 1.067, 17.807]]}, "run_times": ["melt and quench of 2 cells with the learned potential PET-MAD, 64 runs (162 atoms): 2,434 to 6,188 s each on 4 vCPUs (AMD EPYC, Intel Xeon).", "r²SCAN relaxation, 128 runs (162 atoms): 106 to 1,242 s each on 16 vCPUs (AMD EPYC, Intel Xeon).", "HSE06 single point, 4 runs (162 atoms): 413 to 866 s each on 16 vCPUs (AMD EPYC, Intel Xeon)."]}